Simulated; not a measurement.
{"material": "amorphous Si₅₉Zn₂₃Y₁₁Na₇ oxide", "family": "silicate glasses and oxynitrides", "design": {"base": "Si", "second": "Zn", "second_percent": 23, "third": "Y", "third_percent": 11, "fourth": "Na", "fourth_percent": 7, "nitrogen": 0}, "nominal_atomic_percent": {"Na": 2.68, "O": 61.69, "Si": 22.61, "Y": 4.21, "Zn": 8.81}, "method": "One cell of this glass, which learned potentials quenched from the melt and DFT then relaxed. One cell's values scatter about the glass's. Springs kept the hot anions from pairing. So fast a quench leaves more disorder than a real glass has, and the composition may really crystallise or unmix. VASP then calculated the cells in r²SCAN+rVV10 at one k-point, without spin. A cell counts as relaxed if no force is over 0.15 eV/Å. A learned potential proposes how the ions follow a strain or a field, and directions in which it slides are pinned. That can leave one cell's modulus a fifth too high. The moduli are Voigt's averages, an upper bound. Neighbours are counted within 1.32 times the cation's usual distance to its three nearest anions, and their means are over the cations. The mean bond length averages each kind of bond's median. The formation energy is from the elements' crystals and molecules, whose runs had their own cutoff and k-meshes, with no correction. The electrons' responses are plain r²SCAN's. The spectrum is of independent electrons on a finer mesh, with the empty bands raised by HSE06's shift. Tauc's line is fitted where α is 30,000 to 200,000 per cm, and no gap is given where it ends well below the cells' lowest transitions. The index is at 633 nm, from ε∞ in a finite field, with that spectrum's dispersion.", "check_against_measurements": {"summary": "Against measurements on dense films and bulk glasses of oxides and oxynitrides, this method's mean error, and its root-mean-square error in a change, were: density 1% low and 5% (45 cases); Young's modulus 18% low and 21% (29 cases); index 1% high and 3% (34 cases); dielectric constant κ 3% low and 37% (76 cases); Tauc gap 13% low and 23% (31 cases, and 1 with no value). Over amorphous materials of all sorts, they were 1% high and 2% for 50 bond lengths, and 1% high and 13% for 53 coordination numbers. No formation energy or thermal conductivity was compared.", "properties": {"density": {"bar": "met", "least_change_taken_as_resolved": "12%"}, "Young's modulus": {"bar": "missed, with an error in a change of 21% (23% among films), against a bar of 11% and 64% for predicting no change", "least_change_taken_as_resolved": "26%"}, "refractive index": {"bar": "missed, with an error in a change of 4.1% among films, against a bar of 3.5% and 19% for predicting no change", "least_change_taken_as_resolved": "7%"}, "dielectric constant κ": {"bar": "missed, with an error in a change of 37% (45% among films), against a bar of 15% and 90% for predicting no change", "least_change_taken_as_resolved": "57%"}, "Tauc gap": {"bar": "missed, with an error in a change of 23%, against a bar of 9% and 39% for predicting no change", "least_change_taken_as_resolved": "26%"}, "mean bond length": {"bar": "missed, with an error in a change of 2.7% among films, against a bar of 2% and 22% for predicting no change", "least_change_taken_as_resolved": "4%"}, "mean coordination number": {"bar": "missed, with an error in a change of 13% (15% among films), against a bar of 10% and 69% for predicting no change", "least_change_taken_as_resolved": "17%"}}}, "atoms_in_the_cell": {"Na": 2, "O": 62, "Si": 23, "Y": 4, "Zn": 9}, "density_g_per_cm3": 3.2, "youngs_modulus_gpa": 69.799, "mean_coordination": 4.263, "mean_bond_length_angstrom": 1.852, "formation_energy_ev_per_atom": -2.787, "bulk_modulus_gpa": 47.171, "shear_modulus_gpa": 27.844, "failures": [], "structure_from_the_learned_potential": {"cubic_cell_side_angstrom": 11.196, "positions_angstrom": {"Na": [[8.435, 5.967, 1.14], [1.122, 1.302, 1.945]], "O": [[6.77, 9.887, 9.547], [9.012, 4.458, 9.425], [6.209, 7.949, 4.385], [3.886, 5.624, 1.123], [0.692, 0.075, 9.375], [8.643, 7.695, 5.596], [8.597, 8.309, 0.385], [4.843, 10.408, 0.619], [10.445, 3.484, 7.502], [2.571, 10.974, 4.46], [10.122, 6.068, 4.085], [3.906, 1.359, 9.367], [7.088, 1.249, 9.48], [8.87, 5.326, 6.347], [4.291, 9.389, 3.286], [9.631, 7.454, 8.516], [9.774, 9.503, 3.981], [0.647, 6.741, 7.039], [0.944, 1.026, 6.112], [10.295, 2.115, 9.817], [3.577, 0.737, 6.805], [9.333, 10.81, 9.631], [7.51, 5.771, 4.029], [5.316, 3.891, 2.357], [5.191, 2.692, 11.188], [6.781, 9.725, 2.493], [1.754, 4.798, 5.351], [2.375, 7.695, 0.908], [7.845, 3.182, 7.314], [7.786, 10.957, 0.485], [0.742, 2.833, 3.665], [7.242, 4.106, 0.42], [11.167, 8.729, 1.381], [2.727, 9.965, 10.267], [10.654, 0.309, 0.622], [0.441, 4.384, 9.729], [2.939, 2.431, 5.041], [3.07, 1.089, 0.615], [2.819, 4.245, 3.044], [4.893, 9.127, 7.743], [8.151, 0.706, 4.19], [3.237, 8.647, 5.562], [4.765, 5.98, 3.663], [2.207, 10.196, 1.593], [4.628, 7.506, 10.592], [6.317, 3.17, 5.094], [2.66, 3.344, 10.714], [6.735, 0.968, 6.583], [9.348, 3.003, 5.108], [2.52, 5.931, 10.136], [6.55, 5.797, 8.795], [6.019, 10.481, 4.925], [5.414, 2.932, 7.719], [6.85, 1.983, 2.037], [3.518, 7.047, 7.604], [10.673, 9.006, 6.553], [2.59, 4.102, 8.203], [6.485, 6.975, 1.886], [1.785, 8.535, 3.418], [2.287, 9.569, 7.755], [0.424, 8.684, 9.124], [8.384, 10.193, 6.187]], "Si": [[7.737, 11.087, 10.068], [6.198, 3.217, 1.215], [10.347, 3.596, 9.152], [9.422, 9.136, 5.485], [2.931, 9.418, 4.184], [2.053, 4.448, 9.701], [8.782, 6.239, 4.931], [7.405, 0.003, 5.397], [1.491, 8.721, 1.802], [3.486, 8.618, 7.151], [6.243, 6.641, 3.43], [4.154, 4.971, 2.561], [2.028, 3.566, 4.282], [6.471, 2.62, 6.551], [2.47, 0.934, 5.627], [5.839, 9.379, 3.768], [3.262, 10.653, 0.461], [3.718, 2.128, 10.748], [1.554, 9.925, 9.144], [10.575, 0.563, 10.242], [3.374, 6.734, 0.083], [9.168, 3.716, 6.521], [10.983, 7.929, 7.724]], "Y": [[5.36, 0.031, 8.25], [9.388, 9.91, 1.858], [6.39, 8.659, 0.41], [6.908, 3.621, 9.468]], "Zn": [[6.275, 0.237, 1.612], [2.387, 5.638, 7.024], [0.398, 6.113, 5.16], [5.186, 7.111, 8.699], [8.333, 6.11, 8.317], [9.734, 8.585, 10.146], [7.535, 2.462, 3.845], [3.498, 2.478, 7.693], [10.937, 1.969, 5.082]]}}, "structure_relaxed_by_dft": {"cubic_cell_side_angstrom": 11.09, "positions_angstrom": {"Na": [[8.348, 5.878, 1.367], [1.086, 1.256, 1.929]], "O": [[6.718, 9.792, 9.415], [8.894, 4.397, 9.424], [6.045, 7.853, 4.421], [3.982, 5.494, 1.021], [0.754, 0.078, 9.327], [8.545, 7.668, 5.544], [8.568, 8.134, 0.487], [4.858, 10.331, 0.668], [10.333, 3.431, 7.486], [2.466, 10.86, 4.322], [9.982, 6.066, 3.969], [3.807, 1.322, 9.263], [6.963, 1.265, 9.419], [8.84, 5.32, 6.306], [4.225, 9.287, 3.197], [9.699, 7.273, 8.665], [9.799, 9.454, 4.005], [0.664, 6.704, 6.932], [0.916, 1.025, 6.042], [10.357, 2.164, 9.871], [3.564, 0.759, 6.63], [9.252, 10.871, 9.454], [7.386, 5.702, 4.033], [5.094, 3.662, 2.399], [5.119, 2.664, 11.064], [6.776, 9.612, 2.523], [1.651, 4.756, 5.23], [2.459, 7.553, 0.891], [7.729, 3.214, 7.271], [7.734, 10.783, 0.466], [0.581, 2.793, 3.56], [7.055, 4.199, 0.479], [11.09, 8.482, 1.179], [2.839, 9.861, 10.141], [10.558, 0.218, 0.644], [0.41, 4.508, 9.645], [2.845, 2.405, 4.81], [3.028, 1.08, 0.642], [2.597, 4.277, 2.87], [4.889, 9.024, 7.579], [8.068, 0.708, 4.119], [3.156, 8.537, 5.444], [4.634, 5.851, 3.634], [2.158, 10.051, 1.524], [4.685, 7.459, 10.445], [6.216, 3.202, 5.033], [2.581, 3.321, 10.597], [6.651, 1.013, 6.517], [9.21, 2.996, 5.071], [2.586, 5.896, 9.962], [6.497, 5.769, 8.67], [5.912, 10.406, 4.884], [5.298, 2.957, 7.662], [6.885, 2.003, 1.981], [3.49, 6.963, 7.477], [10.527, 8.953, 6.645], [2.494, 4.041, 8.073], [6.354, 6.928, 1.92], [1.706, 8.391, 3.328], [2.311, 9.535, 7.631], [0.589, 8.546, 9.111], [8.286, 10.141, 6.149]], "Si": [[7.687, 10.997, 9.938], [6.084, 3.198, 1.23], [10.257, 3.598, 9.133], [9.357, 9.094, 5.497], [2.851, 9.308, 4.073], [2.019, 4.442, 9.575], [8.679, 6.206, 4.89], [7.304, 0.037, 5.341], [1.506, 8.554, 1.704], [3.457, 8.525, 7.019], [6.097, 6.556, 3.448], [4.036, 4.865, 2.498], [1.879, 3.545, 4.132], [6.362, 2.659, 6.496], [2.422, 0.939, 5.484], [5.756, 9.279, 3.744], [3.283, 10.55, 0.47], [3.642, 2.11, 10.64], [1.63, 9.845, 9.056], [10.507, 0.564, 10.162], [3.465, 6.641, 0.022], [9.076, 3.705, 6.495], [10.927, 7.837, 7.75]], "Y": [[5.302, 0.029, 8.169], [9.293, 9.801, 1.878], [6.408, 8.561, 0.387], [6.775, 3.642, 9.41]], "Zn": [[6.28, 0.251, 1.645], [2.369, 5.561, 6.87], [0.374, 6.166, 5.053], [5.214, 7.141, 8.516], [8.295, 6.095, 8.343], [10.108, 8.077, 10.49], [7.48, 2.5, 3.816], [3.401, 2.432, 7.604], [10.751, 1.895, 5.009]]}}, "run_times": ["melt and quench on the learned potential PET-MAD-S 1.6 (with VASP's single points, to correct its pressure), 6 runs (99 to 104 atoms): 3,799 to 11,178 s each on 4 vCPUs (AMD EPYC, Intel Xeon).", "r²SCAN+rVV10 relaxation in VASP, 6 runs (99 to 104 atoms): 530 to 2,215 s each on 16 vCPUs (AMD EPYC, Intel Xeon).", "r²SCAN response to a field in VASP, 4 runs (99 to 101 atoms): 1,689 to 2,346 s each on 16 vCPUs (AMD EPYC, Intel Xeon).", "r²SCAN+rVV10 force constants in VASP, 4 runs (99 to 101 atoms): 1,335 to 1,769 s each on 16 vCPUs (AMD EPYC).", "r²SCAN+rVV10 elastic constants in VASP, 6 runs (99 to 104 atoms): 1,682 to 2,975 s each on 16 vCPUs (AMD EPYC, Intel Xeon).", "HSE06 levels in VASP, 4 runs (99 to 101 atoms): 178 to 464 s each on 16 vCPUs (AMD EPYC).", "r²SCAN optical spectrum in VASP, 4 runs (99 to 101 atoms): 483 to 1,091 s each on 16 vCPUs (AMD EPYC, Intel Xeon).", "r²SCAN response to a field in VASP (again, by damped steps, as the Born charges had missed their sum rule) (101 atoms): 1,576 s on 16 vCPUs (Intel Xeon)."]}